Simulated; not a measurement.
{"material": "amorphous Al₀.₉B₀.₁O₁.₂₉N₀.₁₄ on GaN", "family": "amorphous insulators on GaN and silicon carbide", "design": {"channel": "GaN", "host": "Al", "guest": "B", "share": 0.1, "nitrogen": 0.1}, "what": "one cell of amorphous Al₀.₉B₀.₁O₁.₂₉N₀.₁₄", "formula": "Al46B5N7O66", "method": "Quenched from the melt with the learned potential PET-MAD, which also gave the vibrations, and relaxed with its cell in r²SCAN (our DFT code). The gap with vibrations is from one snapshot, so its difference from the gap at rest is noisy. A gap is at Γ. It passes over one filled level for every 20 anions, and up to as many empty ones that are spread over fewer than ten atoms. The optical permittivity is from r²SCAN in VASP.", "check_against_measurements": {"summary": "Barriers for holes were compared with 18 photoemission values from three groups, mostly of simple oxides on GaN. A change of insulator within one group's values was 0.63 eV off, against 1.03 eV for predicting no change, but among the metal oxides alone it was hardly better than predicting no change. Barriers for electrons failed the same check (1.6 eV off, no better than no change), and oxynitrides, the interface's own dipole and the other properties are unchecked.", "properties": {"barrier for holes": {"bar": "missed, with an error in a change of 0.63 eV, where 0.5 was allowed and predicting no change gives 1.03", "least_change_taken_as_resolved": "0.65 eV"}}, "failed": {"barrier for electrons": "an error in a change of 1.63 eV, against a bar of 0.50 and 1.60 for predicting no change"}}, "known_limit": "Against 12 measured cases on GaN and SiC, ten of this method's conduction edges were within about 0.8 eV, as often high as low. MgO's was about 3 eV too low, and that of an oxide of Al and Ti 1.5 eV too high. So a change in the barrier for electrons between insulators was no better than predicting none.", "caveats": ["By our own rule, a cell is partly crystallised if its cations' strongest Bragg peak is over half a perfect crystal's. Glassy ones have 0.15 to 0.4 of it, and some lie between.", "The hybrid's gaps of these glasses can miss those of real films by about 2 eV either way. Silica's is 9.9 eV against a measured 8.9 (Afanas'ev and Stesmans, 2000), and MgO's barriers on GaN are 2.3 eV for holes and 0.1 for electrons, against a measured 1.2 and 2.8 (Supardan and colleagues, 2019)."], "quench_ps": 13.8, "partly_crystallised": false, "gap_ev": {"r2scan": 4.055, "hse06": 5.101, "dielectric_dependent_pbe0": 6.87, "dielectric_dependent_pbe0_with_vibrations": 6.615}, "cations": {"Al": {"anions_around": 4.522, "median_bond_angstrom": 1.831}, "B": {"anions_around": 3.0, "median_bond_angstrom": 1.391}}, "largest_force_left_ev_angstrom": 0.058, "structure_from_learned_potential": {"lattice_angstrom": [[11.242, 0.0, 0.0], [0.0, 11.242, 0.0], [0.0, 0.0, 11.242]], "sites_fractional": [["B", 0.2674, 0.7978, 0.8062], ["O", 0.1587, 0.871, 0.1107], ["N", 0.227, 0.6085, 0.13], ["O", 0.4485, 0.6794, 0.5513], ["O", 0.8605, 0.3824, 0.3029], ["O", 0.9306, 0.1346, 0.3835], ["O", 0.9744, 0.8545, 0.7859], ["Al", 0.459, 0.69, 0.7146], ["O", 0.4923, 0.3151, 0.6435], ["B", 0.6324, 0.8334, 0.3365], ["O", 0.2762, 0.29, 0.7555], ["N", 0.3548, 0.9292, 0.489], ["O", 0.2581, 0.3051, 0.1185], ["O", 0.6796, 0.0266, 0.6914], ["Al", 0.1167, 0.418, 0.5897], ["O", 0.3204, 0.7371, 0.3606], ["Al", 0.3026, 0.9139, 0.1124], ["Al", 0.0341, 0.9955, 0.7901], ["B", 0.1888, 0.3643, 0.8024], ["Al", 0.2813, 0.0654, 0.4203], ["O", 0.9353, 0.1225, 0.8367], ["Al", 0.4317, 0.2624, 0.7769], ["Al", 0.2669, 0.3527, 0.3651], ["Al", 0.2645, 0.6084, 0.2891], ["Al", 0.8263, 0.024, 0.323], ["B", 0.9112, 0.0778, 0.9496], ["Al", 0.4952, 0.0824, 0.9823], ["O", 0.5831, 0.1905, 0.045], ["O", 0.3927, 0.7962, 0.0562], ["Al", 0.2896, 0.151, 0.1775], ["Al", 0.397, 0.8722, 0.3435], ["Al", 0.2924, 0.0493, 0.8962], ["O", 0.735, 0.6045, 0.4526], ["O", 0.2091, 0.7056, 0.868], ["Al", 0.0455, 0.0746, 0.294], ["Al", 0.8918, 0.7342, 0.7495], ["Al", 0.9827, 0.4111, 0.9407], ["O", 0.4369, 0.5289, 0.7223], ["O", 0.8497, 0.4979, 0.9829], ["O", 0.31, 0.1134, 0.5823], ["Al", 0.307, 0.7675, 0.5316], ["O", 0.5502, 0.6155, 0.2933], ["Al", 0.9359, 0.2389, 0.7266], ["N", 0.7413, 0.8022, 0.2761], ["Al", 0.6304, 0.3607, 0.5692], ["O", 0.285, 0.8984, 0.864], ["Al", 0.0671, 0.6232, 0.0976], ["N", 0.3469, 0.0603, 0.0515], ["O", 0.9593, 0.7472, 0.1121], ["O", 0.7876, 0.9609, 0.4618], ["Al", 0.7368, 0.6152, 0.9879], ["Al", 0.5223, 0.796, 0.944], ["O", 0.0614, 0.553, 0.9553], ["Al", 0.0096, 0.1232, 0.5283], ["Al", 0.831, 0.5654, 0.5691], ["O", 0.9481, 0.9688, 0.2302], ["O", 0.7576, 0.5948, 0.1567], ["O", 0.8235, 0.111, 0.0203], ["O", 0.1284, 0.064, 0.4219], ["Al", 0.789, 0.7848, 0.4591], ["O", 0.9818, 0.3478, 0.0876], ["O", 0.9663, 0.5504, 0.2061], ["Al", 0.1068, 0.5974, 0.8129], ["Al", 0.8714, 0.6962, 0.2376], ["O", 0.3142, 0.2008, 0.3346], ["O", 0.1113, 0.3474, 0.313], ["O", 0.3197, 0.7686, 0.7008], ["O", 0.989, 0.9873, 0.9752], ["Al", 0.1857, 0.1562, 0.6799], ["Al", 0.5128, 0.4596, 0.2694], ["O", 0.8376, 0.7261, 0.6018], ["O", 0.3148, 0.9829, 0.2643], ["O", 0.4441, 0.666, 0.8916], ["O", 0.5353, 0.8683, 0.2722], ["O", 0.081, 0.034, 0.6415], ["Al", 0.8458, 0.4405, 0.1453], ["O", 0.7857, 0.6538, 0.8395], ["O", 0.4933, 0.4432, 0.1085], ["Al", 0.3263, 0.4509, 0.112], ["O", 0.1274, 0.5739, 0.3603], ["Al", 0.4666, 0.5046, 0.878], ["O", 0.1252, 0.1395, 0.1795], ["O", 0.6208, 0.7977, 0.4541], ["Al", 0.001, 0.4606, 0.3391], ["O", 0.1127, 0.3338, 0.8865], ["O", 0.1713, 0.4716, 0.7347], ["O", 0.88, 0.1419, 0.6188], ["Al", 0.5731, 0.9448, 0.7565], ["O", 0.1583, 0.7268, 0.5495], ["Al", 0.5752, 0.6307, 0.4554], ["O", 0.7331, 0.3399, 0.0904], ["O", 0.5364, 0.4752, 0.4969], ["Al", 0.1059, 0.2943, 0.1601], ["N", 0.7013, 0.236, 0.5019], ["O", 0.4941, 0.3465, 0.8888], ["Al", 0.7265, 0.1847, 0.1084], ["O", 0.9839, 0.5066, 0.5081], ["O", 0.4236, 0.1268, 0.8473], ["N", 0.3491, 0.4656, 0.2873], ["O", 0.8884, 0.3647, 0.8116], ["O", 0.1661, 0.0924, 0.8261], ["O", 0.739, 0.4666, 0.6585], ["O", 0.5573, 0.9516, 0.9229], ["O", 0.7399, 0.1389, 0.2561], ["Al", 0.0543, 0.6648, 0.4632], ["Al", 0.6377, 0.6976, 0.1911], ["O", 0.6138, 0.353, 0.2982], ["Al", 0.7371, 0.2795, 0.3504], ["Al", 0.4111, 0.4461, 0.5901], ["O", 0.9331, 0.7281, 0.3852], ["Al", 0.3111, 0.662, 0.9954], ["O", 0.4429, 0.9786, 0.6826], ["N", 0.0701, 0.2658, 0.6201], ["Al", 0.7799, 0.4866, 0.8165], ["O", 0.631, 0.727, 0.0362], ["O", 0.3276, 0.5, 0.9583], ["B", 0.3769, 0.0034, 0.5915], ["Al", 0.7429, 0.0901, 0.5687], ["Al", 0.0109, 0.8969, 0.1007], ["O", 0.9812, 0.606, 0.7265], ["O", 0.5683, 0.7887, 0.7725], ["Al", 0.5903, 0.3575, 0.018], ["O", 0.2664, 0.4087, 0.5202], ["O", 0.6389, 0.498, 0.9166]]}, "structure_after_r2scan": {"lattice_angstrom": [[11.343, 0.007, 0.084], [0.007, 10.988, -0.108], [0.084, -0.108, 11.294]], "sites_fractional": [["B", 0.2678, 0.7973, 0.8041], ["O", 0.1575, 0.8681, 0.1088], ["N", 0.2239, 0.6039, 0.125], ["O", 0.448, 0.6764, 0.5478], ["O", 0.8571, 0.383, 0.3011], ["O", 0.9325, 0.1351, 0.3875], ["O", 0.9963, 0.8378, 0.7924], ["Al", 0.4585, 0.6895, 0.7105], ["O", 0.492, 0.3099, 0.6405], ["B", 0.6359, 0.8364, 0.3449], ["O", 0.2769, 0.2971, 0.7534], ["N", 0.3564, 0.9269, 0.4877], ["O", 0.2573, 0.303, 0.1157], ["O", 0.6844, 0.0293, 0.6959], ["Al", 0.1173, 0.4197, 0.5879], ["O", 0.3157, 0.7335, 0.3603], ["Al", 0.3005, 0.9106, 0.1125], ["Al", 0.0405, 0.9904, 0.7928], ["B", 0.188, 0.372, 0.8006], ["Al", 0.2805, 0.0632, 0.4204], ["O", 0.935, 0.1165, 0.8352], ["Al", 0.4301, 0.2625, 0.7739], ["Al", 0.2641, 0.3552, 0.3622], ["Al", 0.2598, 0.6065, 0.2832], ["Al", 0.8278, 0.022, 0.325], ["B", 0.9088, 0.0745, 0.948], ["Al", 0.4908, 0.0846, 0.9803], ["O", 0.5815, 0.1894, 0.0462], ["O", 0.3911, 0.7918, 0.057], ["Al", 0.2884, 0.1504, 0.1792], ["Al", 0.397, 0.8663, 0.3418], ["Al", 0.2882, 0.0523, 0.9], ["O", 0.7408, 0.6087, 0.4642], ["O", 0.2093, 0.7027, 0.8621], ["Al", 0.0462, 0.0757, 0.2966], ["Al", 0.8863, 0.7391, 0.7559], ["Al", 0.9818, 0.413, 0.9402], ["O", 0.4377, 0.5263, 0.7202], ["O", 0.8492, 0.5014, 0.9843], ["O", 0.3082, 0.1139, 0.5819], ["Al", 0.307, 0.7621, 0.5307], ["O", 0.5563, 0.6129, 0.2982], ["Al", 0.9378, 0.237, 0.7283], ["N", 0.7438, 0.8098, 0.2814], ["Al", 0.6331, 0.3605, 0.5751], ["O", 0.2855, 0.8988, 0.8657], ["Al", 0.0656, 0.6255, 0.096], ["N", 0.345, 0.0591, 0.0526], ["O", 0.9564, 0.7494, 0.1122], ["O", 0.7918, 0.9625, 0.4658], ["Al", 0.736, 0.6204, 0.9947], ["Al", 0.521, 0.7951, 0.9449], ["O", 0.0558, 0.5611, 0.9502], ["Al", 0.0104, 0.1205, 0.5303], ["Al", 0.8375, 0.5694, 0.5811], ["O", 0.9494, 0.9696, 0.2304], ["O", 0.7557, 0.6009, 0.1595], ["O", 0.8169, 0.1041, 0.0155], ["O", 0.1286, 0.0589, 0.4221], ["Al", 0.7908, 0.7866, 0.466], ["O", 0.9825, 0.3472, 0.0849], ["O", 0.9639, 0.5519, 0.2052], ["Al", 0.0926, 0.6082, 0.8066], ["Al", 0.8708, 0.7002, 0.2396], ["O", 0.3114, 0.2001, 0.3346], ["O", 0.1097, 0.347, 0.3097], ["O", 0.3214, 0.7717, 0.6979], ["O", 0.9904, 0.987, 0.975], ["Al", 0.1852, 0.156, 0.6802], ["Al", 0.5121, 0.4576, 0.2656], ["O", 0.84, 0.7378, 0.6089], ["O", 0.3168, 0.9776, 0.2636], ["O", 0.4422, 0.6684, 0.8859], ["O", 0.5378, 0.8559, 0.275], ["O", 0.0805, 0.0293, 0.6431], ["Al", 0.8444, 0.4418, 0.1447], ["O", 0.7834, 0.6665, 0.8503], ["O", 0.4943, 0.4426, 0.106], ["Al", 0.3288, 0.4493, 0.1088], ["O", 0.1238, 0.5756, 0.3545], ["Al", 0.4724, 0.5045, 0.8745], ["O", 0.1258, 0.1363, 0.18], ["O", 0.6236, 0.802, 0.4607], ["Al", 0.9972, 0.4608, 0.3369], ["O", 0.1127, 0.3383, 0.8839], ["O", 0.1648, 0.4792, 0.732], ["O", 0.881, 0.1422, 0.6196], ["Al", 0.575, 0.9441, 0.7525], ["O", 0.1597, 0.7165, 0.5549], ["Al", 0.5809, 0.6283, 0.4584], ["O", 0.7341, 0.3393, 0.0876], ["O", 0.5426, 0.4724, 0.5], ["Al", 0.1055, 0.2937, 0.1558], ["N", 0.7008, 0.2347, 0.5006], ["O", 0.5039, 0.344, 0.8823], ["Al", 0.7234, 0.1815, 0.1089], ["O", 0.986, 0.5077, 0.5077], ["O", 0.4167, 0.129, 0.8496], ["N", 0.3492, 0.4654, 0.2829], ["O", 0.8879, 0.3626, 0.8152], ["O", 0.1661, 0.094, 0.8263], ["O", 0.7397, 0.4691, 0.665], ["O", 0.5535, 0.9515, 0.9186], ["O", 0.7428, 0.1359, 0.2553], ["Al", 0.055, 0.6676, 0.4612], ["Al", 0.6332, 0.7074, 0.1959], ["O", 0.61, 0.3469, 0.2938], ["Al", 0.7335, 0.2802, 0.3505], ["Al", 0.4129, 0.4428, 0.5867], ["O", 0.9339, 0.7322, 0.3878], ["Al", 0.3077, 0.658, 0.9896], ["O", 0.4509, 0.9853, 0.6758], ["N", 0.0714, 0.2651, 0.6208], ["Al", 0.7848, 0.4917, 0.8201], ["O", 0.6266, 0.7321, 0.0413], ["O", 0.3342, 0.4951, 0.9556], ["B", 0.3799, 0.0043, 0.5892], ["Al", 0.7449, 0.0918, 0.5708], ["Al", 0.0117, 0.8987, 0.1003], ["O", 0.959, 0.5936, 0.7271], ["O", 0.5709, 0.7856, 0.7642], ["Al", 0.5942, 0.3578, 0.0142], ["O", 0.2667, 0.4107, 0.5174], ["O", 0.6409, 0.5023, 0.9188]]}, "run_times": ["r²SCAN and HSE06 on the channel's crystal in our DFT code (4 atoms): 11 s on 16 vCPUs (Intel Xeon).", "melt, quench and vibrations of the glass with PET-MAD, 6 runs (124 atoms): 2,719 to 2,850 s each on 4 vCPUs (AMD EPYC).", "r²SCAN relaxation of the glass in our DFT code, 6 runs (124 atoms): 124 to 385 s each on 16 vCPUs (AMD EPYC, Intel Xeon).", "levels of the glass in our DFT code, once with HSE06 and twice with dielectric-dependent PBE0, 6 runs (124 atoms): 213 to 291 s each on 16 vCPUs (Intel Xeon).", "melt and quench of the insulator on the channel with PET-MAD, 10 runs (310 atoms): 1,317 to 3,810 s each on 16 vCPUs (AMD EPYC, Intel Xeon).", "r²SCAN relaxation of the stack in our DFT code, 10 runs (400 atoms): 269 to 1,374 s each on 16 vCPUs (AMD EPYC, Intel Xeon)."]}